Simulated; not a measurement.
{"formula": "Pt", "space_group": "Fm-3m", "property": "relaxed structure and ground state", "method": {"name": "optB88-vdW", "program": "VASP 6.6.1", "in_general": "The crystal is relaxed with density functional theory in VASP, a plane-wave PAW code, using optB88-vdW, a nonlocal van der Waals functional, with spin. DFT starts from a learned potential's guess (PET-MAD or PET-OMat) where that lies near the starting structure, and from the starting structure too where the guess goes far. A few collinear magnetic orders are tried wherever a moment survives, and the relaxation keeps the starting symmetry unless such an order lowers it. All this is at 0 K, for perfectly ordered crystals, without zero-point energy, spin–orbit coupling or a Hubbard U. VASP gives the energies, forces and stresses, and our own optimiser moves the atoms and the cell, with the stress corrected for the finite cutoff."}, "structure": {"cell": {"a": 3.978}, "sites": [["Pt", "4a", 0, 0, 0]], "relaxed_in": "optB88-vdW", "starting_structure": "a measured one from the Crystallography Open Database", "before_relaxation": {"space_group": "Fm-3m", "cell": {"a": 3.922}, "sites": [["Pt", "4a", 0, 0, 0]]}}, "values": {"volume_Å3_per_atom": 15.73, "density_g_per_cm3": 20.59, "formation_energy_eV_per_atom": 0.0, "band_gap_eV": 0.0, "magnetic_order": "none"}, "measured": ["Measured at an unlisted temperature: a = 3.922 Å (Ochi et al., Inorganic Chemistry, 2013; COD 4334349). The relaxed volume is 4.3% larger."], "notes_on_the_results": {"notes": ["Relaxed Pt: space group Fm-3m, 1 atom in the primitive cell, 15.73 Å³ per atom, 20.59 g/cm³", "Neighbours: Pt has 12 Pt at 2.81 Å [cuboctahedron].", "Formation energy: 0.000 eV per atom, from fcc Pt (space group Fm-3m).", "Magnetism: no moments. No lower state came from starting with parallel or opposed spins. The first, coarse run had moments, which died in the relaxation.", "Band gap (optB88-vdW): none, so it is a metal. The density of states at the Fermi level, averaged over about 0.1 eV, is 2.08 per eV per atom."]}, "run_times": {"this_calculation": ["VASP, optB88-vdW single point, 5 runs (light settings): from 8 s (1 atom, 14×14×14 k-mesh) to 33 s (2 atoms, 1,372 k-points, spin-polarised) on 16 vCPUs, summing to 1.8 min.", "The learned potential PET-OMat, finite-difference Hessian to precondition DFT's relaxation, 3 runs (1 atom): 9 to 10 s each on 4 vCPUs (AMD EPYC), summing to 28 s.", "VASP, optB88-vdW relaxation, 3 runs (1 atom, 3 steps): from 40 s (19×19×19 k-mesh) to 56 s (14×14×14 k-mesh, spin-polarised) on 16 vCPUs, summing to 2.3 min.", "VASP, optB88-vdW single point with band energies (1 atom, 14×14×14 k-mesh, bands at 232 k-points): 23 s on 16 vCPUs (Intel Xeon).", "Together these used 74 vCPU-minutes."]}}